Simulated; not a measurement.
{"formula": "Mg2Pd5In", "space_group": "Pbam", "property": "relaxed structure and formation energy", "method": {"name": "r²SCAN", "program": "dft", "known_error": "On alloys and other crystals with few anions or none in our tests, it missed measured formation enthalpies by 0.05 eV per atom and volumes by 1.5% on average. Its competing phases and elements may have used any of our builds. Put on one zero, their energies agreed within 0.13 meV per atom in nine of ten, but about one magnetic run in fifty ended in another state."}, "notes": ["A learned potential took the relaxation's first steps, and DFT finished it. No distortion of lower symmetry was looked for, except any that an order of spins or orbitals brings, so the crystal may be unstable against one.", "The hull is built from a list of measured and predicted phases of these elements, in the same method. Most of those were relaxed by a learned potential and then loosely by DFT, which in a few left the potential's cell as it was.", "In our tests the cohesive energies of 22 transition metals missed by 0.4 eV per atom on average, and a compound carries its elements' errors in proportion.", "The states at the Fermi level are averaged over about 0.1 eV.", "A label such as Pd1 counts that element's sites, in the structure's order.", "The formation energy is relative to hcp Mg, fcc Pd (ferromagnetic in r²SCAN, unlike the real metal; the moments lower that metal by about 10 meV per Pd atom) and tetragonal In.", "Our list of phases has no other structure of this formula, so none was compared."], "values": {"formation_energy_eV_per_atom": -0.657, "energy_above_hull_meV_per_atom": 0, "cohesive_energy_eV_per_atom": 3.95, "band_gap_eV": 0.0, "states_at_fermi_level_per_eV_per_atom": 0.21, "unenhanced_sommerfeld_coefficient_mJ_per_K2_per_mol_of_atoms": 0.49, "density_g_per_cm3": 9.13, "volume_Å3_per_atom": 15.81, "magnetic_order": "none", "dimensions_of_bonding": 3, "is_polar": false, "nearest_neighbours_Å": {"Mg–Pd": 2.68, "Pd–In": 2.69}, "neighbours": {"Mg": "10 Pd at 2.68 to 2.89 Å and 2 In at 3.12 Å [cuboctahedron]", "Pd1": "2 In at 2.77 Å, 4 Mg at 2.78 Å and 6 Pd (2 at 2.80 and 4 at 2.94 Å) [cuboctahedron]", "Pd2": "4 Mg at 2.68 to 2.89 Å, 2 In at 2.69 Å and 6 Pd (2 at 2.87 and 4 at 2.94 Å) [cuboctahedron]", "Pd3": "1 In at 2.72 Å, 4 Mg (2 at 2.76 and 2 at 2.80 Å) and 7 Pd at 2.77 to 2.94 Å [cuboctahedron]", "In": "8 Pd (4 at 2.69, 2 at 2.72 and 2 at 2.77 Å) and 4 Mg at 3.12 Å [cuboctahedron]"}, "shortest_distances_of_other_pairs_Å": {"Mg–Mg": 3.68}, "lowest_mixture_of_other_formulas": [{"formula": "Mg2Pd3", "space_group": "C2/m", "share_of_atoms": 0.625, "formation_energy_eV_per_atom": -0.652, "structure_is_by_analogy": true}, {"formula": "Pd2In", "space_group": "Pnma", "share_of_atoms": 0.375, "formation_energy_eV_per_atom": -0.566, "structure_is_from": "the Materials Project"}], "energy_above_that_mixture_meV_per_atom": -37}, "structure": {"cell": {"a": 5.547, "b": 10.949, "c": 4.164}, "sites": [["Mg", "4g", 0.1846, 0.1394, 0], ["Pd", "2b", 0, 0, 0.5], ["Pd", "4g", 0.2039, 0.3846, 0], ["Pd", "4h", 0.0655, 0.7464, 0.5], ["In", "2d", 0, 0.5, 0.5]], "relaxed_in": "r²SCAN", "before_relaxation": {"source": "a calculated one from the Alexandria database", "space_group": "Pbam", "cell": {"a": 5.602, "b": 11.035, "c": 4.206}, "sites": [["Mg", "4g", 0.1848, 0.1393, 0], ["Pd", "2b", 0, 0, 0.5], ["Pd", "4g", 0.2045, 0.3847, 0], ["Pd", "4h", 0.0653, 0.7465, 0.5], ["In", "2d", 0, 0.5, 0.5]]}}, "notes_on_the_results": {"notes": ["The relaxed crystal is itself among the listed phases, one from Alexandria.", "No lower state came from starting with parallel spins.", "Its electrons could fill whole bands, but these overlap the next by at least 1.65 eV."]}, "run_times": {"relaxation_and_ground_state": ["The learned potential PET-MAD, first guess at the structure, which DFT may not use (16 atoms): 9 s on 4 vCPUs (AMD EPYC).", "r²SCAN single point, 2 runs (16 atoms): 16 s (40 k-points, spin-polarised) and 23 s (140 k-points, light settings) on 4 vCPUs (AMD EPYC).", "r²SCAN single point, 3 runs (16 atoms): from 10 s (140 k-points, spin-polarised, light settings) to 15 s (378 k-points) on 16 vCPUs (AMD EPYC), summing to 36 s.", "r²SCAN relaxation (16 atoms, 168 k-points, 5 steps): 21 s on 16 vCPUs (Intel Xeon).", "r²SCAN single point with band energies (16 atoms, 180 k-points, bands at 170 k-points): 37 s on 16 vCPUs (Intel Xeon).", "Together these used 28 vCPU-minutes."]}}